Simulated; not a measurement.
{"formula": "SrSi", "space_group": "Immm", "property": "phonon-limited electrical resistivity", "method": {"name": "An attempt at harmonic phonons and their coupling to the electrons by linear response in r²SCAN, without spin–orbit coupling, and then at the Boltzmann equation, whose result our own script scales to the converged plasma energy", "program": "dft", "known_error": "In our tests it gave 0.35 to 1.6 times the measured resistivities of 37 compounds, and typically 0.85 times."}, "notes": ["The remaining notes are on the crystal's structure and ground state.", "A real form can lie above another if it is made at high pressure or temperature. DFT can also misrank two forms, as r²SCAN puts rutile above anatase, and hcp Co above bcc."], "caution": "Some of these results are doubtful; see the notes after them.", "structure": {"cell": {"a": 4.82, "b": 12.894, "c": 18.033}, "sites": [["Sr", "2a", 0, 0, 0], ["Sr", "2c", 0.5, 0.5, 0], ["Sr", "4g", 0, 0.2916, 0], ["Sr", "4j", 0.5, 0, 0.3292], ["Sr", "8l", 0, 0.1661, 0.1877], ["Si", "4j", 0.5, 0, 0.1423], ["Si", "8l", 0, 0.1796, 0.3709], ["Si", "8l", 0, 0.3444, 0.4321]], "relaxed_in": "r²SCAN", "starting_structure": "a calculated one from the Materials Project"}, "values": {"resistivity_300K_microohm_cm": null}, "ground_state": {"method": "r²SCAN", "program": "dft", "energy_above_hull_meV_per_atom": 48, "magnetic_order": "ferromagnetic", "kind_of_order_is_decided_in_this_method": false}, "notes_on_the_results": {"notes": ["No value is given. The ground state has moments, which a run in PBEsol didn't keep, and this calculation is of the crystal without them.", "The run's numbers follow all the same. They may be far off.", "The DFT code relaxed the crystal again in r²SCAN, where its volume is 0.1% smaller. Linear response gave its harmonic phonons and their coupling to the electrons, on a mesh that stands for a supercell 13 Å wide. The electrons' smearing of 0.4 eV, with which the phonons were calculated, can hide a weak charge-density wave. For the sums over the Fermi surface, the phonons and their coupling were interpolated onto a much denser mesh.", "By the Boltzmann equation, phonons give a perfect crystal 118 μΩ cm at 300 K, as the inverse of its mean conductivity. It is 51.6 along a, 276 along b and 398 along c.", "Carriers, in r²SCAN: a plasma energy of 1.62 eV, 0.29 states per eV per atom at the Fermi level, and a root mean square speed of 0.31 × 10⁶ m/s. The plasma energy is a root mean square over directions. It is 2.44 along a, 1.04 along b and 0.913 along c.", "Scattering: λ = 0.28, and λ_tr = 0.30 with each collision counted by how much it turns the current. Half of λ_tr comes from phonons under 15.5 meV. The lifetime, by Drude's formula, is 15.9 fs.", "In μΩ cm, the resistivity is 1207 λ_tr over the square of the plasma energy in eV, times 0.95 for how fully 300 K excites the phonons, and times 0.90 for the rest: the current favours the states that scatter least, and the bands change within kT of the Fermi level. With only the temperature and the phonons' excitation changed, as in Ziman's formula, it rises by 0.364% per K at 300 K, and falls to 18.9 μΩ cm at 77 K, where that formula errs high. Half of the resistivity at 77 K comes from phonons under 12.8 meV.", "The mean free path, weighted by the current, is 5.81 nm. A square wire 8 nm wide along a, the best of three directions at right angles, would have 65.9 μΩ cm, if its walls scatter every electron diffusely. Wires in other directions may differ: in our two tests on cubic metals, they gave up to 7% more in NiAl, and about twice as much in ReO₃.", "By Drude's formula, the resistivity is scaled from the plasma energy on the Fermi surface's mesh to the converged one. The mean free path isn't scaled, and its change with the mesh isn't given. With an eighth of the points on the mesh for the Fermi surface, the resistivity comes out 2% lower, and changes by up to 4% along single directions, and the wire's differs by 1%. The density of states on the mesh for the Fermi surface is 3% above the converged one, so λ is probably about as much too high. The figure that is given for the states at the Fermi level is the converged one, and not the mesh's. The phonons' own mesh wasn't refined. The phonons were calculated directly at none of the wavevectors that would double the primitive cell, so an instability there could be missed.", "The remaining notes are on the crystal's structure and ground state.", "The crystal lies 48 meV per atom above another structure of this formula, a measured one (COD 1538529) in space group Cmcm.", "The magnetic order is undecided, since no order with opposed spins was tried. DFT often gives a metal weak moments that the real one lacks, so this one's may not be real."]}, "run_times": {"this_property": ["r²SCAN single point (20 atoms, 24 k-points): 20 s on 4 vCPUs (Intel Xeon).", "r²SCAN single point (20 atoms, 160 k-points): 17 s on 16 vCPUs (Intel Xeon).", "r²SCAN relaxation (20 atoms, 81 k-points, 5 steps): 26 s on 16 vCPUs (Intel Xeon).", "r²SCAN DFPT electron–phonon coupling with its ground state, Boltzmann resistivity and Eliashberg equations (20 atoms, 81 k-points, 3-point q-mesh, 1,536-point fine k- and q-mesh): 3.6 h on 60 vCPUs (Intel Xeon).", "Together these used 218 vCPU-hours."]}}